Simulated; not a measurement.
{"formula": "CaMg14Co", "space_group": "Pm", "property": "orbital make-up of the electronic states", "method": {"name": "r²SCAN, with Löwdin's projections of the states", "program": "our DFT code", "known_error": "In our tests on 61 crystals, our DFT code and VASP agreed within 0.05 eV on a centre and 1 point on a share nine times in ten, but another choice of orbitals often changes a share by 10 to 60% of itself, and typically moves a centre by 0.1 eV, or by 0.3 for an early metal's d and 0.7 for a metal's p."}, "notes": ["Our DFT code projects the states on free atoms' orbitals, made orthogonal by Löwdin's method, and our own script averages over energy, so counts and shares are approximate.", "A shell's centre is the mean energy of the middle 80% of its filled states, over all its element's atoms, and its marks are the means around their 10% and 90% points. Its count includes its share of the bonds, so a formally empty shell has one too.", "Energies are from the Fermi level, and states are counted down to −12 eV. A shell may have gaps between its marks, so its centre is a mean and needn't be a level. Weight in a distant band can pull a mark far out, and the centre too.", "Densities of states are of both spins, and are converged to about 5%, except beside narrow peaks and in dips. Those at the Fermi level are averaged over about 0.1 eV, so beside a steep edge they take in its tail.", "The empty d shell of Ca is projected on for the shares, and not for the counts.", "The d shell of Ca is wide enough to take in part of the neighbours' states, so its weight at the Fermi level can be too high.", "The remaining notes are on the crystal's structure and ground state.", "r²SCAN puts the magnetic metals Cr, Fe and Co too low in energy beside many of their compounds, so one that has been made can seem unstable, most of all where that element is among its competing phases.", "r²SCAN can give a metal moments that are too large, or that the real one lacks, and can choose the wrong order."], "caution": "Some of these results are doubtful; see the notes after them.", "structure": {"cell": {"a": 6.235, "b": 10.238, "c": 6.324, "beta": 116.14}, "sites": [["Ca", "1a", 0, 0, 0], ["Mg", "1a", 0.0853, 0, 0.5312], ["Mg", "1a", 0.5432, 0, 0.4636], ["Mg", "1b", 0.0654, 0.5, 0.4758], ["Mg", "1b", 0.0659, 0.5, 0.9694], ["Mg", "1b", 0.5634, 0.5, 0.9643], ["Mg", "1b", 0.5645, 0.5, 0.4528], ["Mg", "2c", 0.2458, 0.2582, 0.2996], ["Mg", "2c", 0.2524, 0.2423, 0.8085], ["Mg", "2c", 0.7284, 0.2611, 0.7682], ["Mg", "2c", 0.7363, 0.2275, 0.2685], ["Co", "1a", 0.4958, 0, 0.9898]], "relaxed_in": "r²SCAN", "starting_structure": "a calculated one from the Alexandria database"}, "values": {"filled_shells": {"Co 3d": {"electrons_per_atom": 7.9, "centre_eV": -2.21, "lower_mark_eV": -3.4, "upper_mark_eV": -1.0}}, "states_at_the_fermi_level_per_eV_per_atom": 0.39, "mean_states_per_eV_per_atom_in_ranges_from_the_fermi_level": {"−1.5 to 0 eV": 0.5, "−0.3 to 0 eV": 0.4, "0 to 0.3 eV": 0.4, "0 to 1.5 eV": 0.48}, "shares_at_the_fermi_level_percent": {"Ca 3d": 12, "Co 3d": 7, "the rest": 81}, "states_at_the_fermi_level_per_eV_per_atom_of_its_element": {"Ca 3d": 0.76, "Co 3d": 0.43}}, "ground_state": {"method": "r²SCAN", "program": "our DFT code", "energy_above_hull_meV_per_atom": 98, "magnetic_order": "ferromagnetic", "kind_of_order_is_decided_in_this_method": false}, "notes_on_the_results": {"notes": ["Within 1.5 eV of the Fermi level the density of states, per eV and atom and averaged over about 0.1 eV, is highest (0.71) at −1.35 eV. Within 1.5 eV of the Fermi level it is lowest (0.39) at the Fermi level.", "The rest of the states lies in shells that aren't named, such as most elements' outer s, or in no orbital, as between the atoms. At the Fermi level it is so large that the named shells are a poor description. Most metals' empty p shells aren't projected on, so their neighbours' counts and shares take in part of that weight.", "The remaining notes are on the crystal's structure and ground state.", "The crystal's relaxation began in space group Amm2 with 16 atoms in the primitive cell, and didn't keep that symmetry.", "The magnetic order is undecided, since an order that lay near or below parallel spins in rougher runs has no final run on this structure."]}, "run_times": {"this_property": ["Our DFT code, r²SCAN single point with density of states, 4 runs (32 atoms, 490-point k-mesh for the density of states, spin-polarised): from 23 min (96 k-points) to 70 min (240 k-points) on 16 vCPUs (Intel Xeon), summing to 2.6 h.", "Of these, the runs added for the analysis of the shells (methods run: r²SCAN) used 26 vCPU-hours.", "Of these, the runs added for the analysis of the Fermi level (methods run: r²SCAN) used 16 vCPU-hours.", "A calculation may also rest on runs that weren't added for it."]}}